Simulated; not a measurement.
{"formula": "BaGe3", "space_group": "I4/mmm", "property": "Bader charges", "method": {"name": "r²SCAN, with Bader's analysis of the density", "program": "our DFT code", "known_error": "In our tests on over 100 crystals, our DFT code's and VASP's mean charges of an element differed by 0.01 e in the median, and by about 0.3 e at most, in perchlorates, where our DFT code's match a calculation with all the electrons."}, "notes": ["A Bader charge is not an oxidation state: in a salt it's usually smaller, and in an alloy it also counts how the atoms share the space.", "Our own script averages the atoms' charges, and gives any maximum of the density on a bond between two like atoms of a non-metal or metalloid to those atoms.", "Electrons between the atoms, as in an electride, count as an atom's unless the density has a maximum there.", "The remaining notes are on the crystal's structure and ground state.", "A real form can lie above another if it is made at high pressure or temperature. DFT can also misrank two forms, as r²SCAN puts rutile above anatase, and hcp Co above bcc."], "caution": "The crystal's structure or ground state is in some doubt; see the notes after the results.", "structure": {"cell": {"a": 7.819, "c": 12.891}, "sites": [["Ba", "4d", 0, 0.5, 0.25], ["Ba", "4e", 0, 0, 0.1751], ["Ge", "8i", 0.3416, 0, 0], ["Ge", "16m", 0.181, 0.181, 0.4025]], "relaxed_in": "r²SCAN", "starting_structure": "a calculated one from the Materials Project"}, "values": {"mean_charges_e": {"Ba": 1.22, "Ge": -0.41}, "mean_basin_volumes_Å3": {"Ba": 27.2, "Ge": 23.8}}, "ground_state": {"method": "r²SCAN", "program": "our DFT code", "energy_above_hull_meV_per_atom": 142, "magnetic_order": "none"}, "notes_on_the_results": {"notes": ["The remaining notes are on the crystal's structure and ground state.", "Another structure of this formula, one from the Materials Project in space group P6_3/mmc, lies 59 meV per atom below the crystal."]}, "run_times": {"this_property": ["Our DFT code, r²SCAN single point with Bader charges (16 atoms, 245 k-points): 38 s on 4 vCPUs (AMD EPYC)."]}}